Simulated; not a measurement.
{"series": "Ti(CH3CH(CH3)O)* → Ti* + CH3CH(CH3)O*, on the clean faces of conductors", "what_changes": "the face", "about": "These values are gathered from the members' own records, and the series may have further members that aren't given here. A pair of members is compared in the methods that have both. The methods disagree on it if two put it in opposite orders, each by more than any stated margin, and it's otherwise too close to tell if one is within that margin. Signs are counted likewise. A percentage is null where the mean size is within the margin. Agreement between methods doesn't show that they're right.", "quantities": [{"quantity": "the reaction's energy, in eV", "methods_and_checks": ["Plane-wave PAW DFT. rev-vdW-DF2 made the structures and vibrations, from starts that learned potentials proposed, and r²SCAN+rVV10, optB88-vdW and RPBE are single points on those structures. optB88-vdW is close kin to rev-vdW-DF2, so their agreement shows little, and RPBE has no dispersion, so it binds large fragments too weakly. A star marks what is adsorbed. Each fragment is alone in its cell on a clean face, where a film that grows is crowded and rough. Energies are electronic, with no zero-point energy unless they say so. Against 9 binding energies of H, O and small molecules on Ru, Rh and Ir, derived from measurements, the mean absolute error was 0.33 eV (29% of the mean size) in rev-vdW-DF2, 0.49 (43%) in r²SCAN+rVV10, 0.33 (29%) in optB88-vdW and 0.29 (25%) in RPBE. In rev-vdW-DF2, all of them were too strong. RPBE's error is mostly that of NH₃ and two alkanes, which it binds too weakly or not at all. In rev-vdW-DF2, 7 differences between them of over 0.2 eV (0.61 on average) were 25% off, and 100% had the right sign. So rev-vdW-DF2 missed our pass mark (0.2 eV and 25%, with differences under 50% off and 85% right in sign). Trends between faces are barely tested. No measured case had a halogen, a precursor or a large ligand, or was on Mo or a compound. In all 26 whole reactions that were checked against tabulated enthalpies (of metal halides, carbonyls and RuO₄), all four methods put the way from the gaseous precursor to the film too far uphill, by a mean 1.6 to 1.9 eV a molecule (47% to 57% of the mean size). Their spread doesn't show this error, and how it's shared among the steps is unknown."], "members": [{"member": "Al₃Ti(110)", "rev-vdW-DF2": 0.66, "r²SCAN+rVV10": 0.7, "optB88-vdW": 0.62, "RPBE": 0.97}, {"member": "C49-TiSi₂(021)", "rev-vdW-DF2": 0.45, "r²SCAN+rVV10": 0.39, "optB88-vdW": 0.47, "RPBE": 0.87}, {"member": "C54-TiSi₂(111)", "rev-vdW-DF2": 0.94, "r²SCAN+rVV10": 0.85, "optB88-vdW": 0.96, "RPBE": 1.27}, {"member": "C54-TiSi₂(131)", "rev-vdW-DF2": 0.6, "r²SCAN+rVV10": 0.67, "optB88-vdW": 0.58, "RPBE": 0.51}, {"member": "TiN(100)", "rev-vdW-DF2": 1.17, "r²SCAN+rVV10": 1.44, "optB88-vdW": 1.17, "RPBE": 1.15}, {"member": "Ti₅Si₃(0001)", "note": "Ti(CH3CH(CH3)O)* has no spin in r²SCAN+rVV10, which would make the slab a stronger magnet. Its energy includes rev-vdW-DF2's change with spin less the clean slab's, of -0.05 eV. Ti(CH3CH(CH3)O)* had the program's warning on its electronic state: unconfirmed state. Ti* has no spin in r²SCAN+rVV10, which would make the slab a stronger magnet. Its energy includes rev-vdW-DF2's change with spin less the clean slab's, of -0.09 eV. CH3CH(CH3)O* has no spin in r²SCAN+rVV10, which would make the slab a stronger magnet. Its energy includes rev-vdW-DF2's change with spin less the clean slab's, of -0.03 eV. CH3CH(CH3)O* had the program's warning on its electronic state: unconfirmed state.", "rev-vdW-DF2": -0.49, "r²SCAN+rVV10": -0.48, "optB88-vdW": -0.47, "RPBE": -0.13}, {"member": "γ-TiAl(110)", "note": "Ti(CH3CH(CH3)O)* has a moment, but r²SCAN+rVV10 would make the whole slab a magnet. So that method ran without spin, and its energy includes rev-vdW-DF2's change with spin, of -0.02 eV. Ti* has a moment, but r²SCAN+rVV10 would make the whole slab a magnet. So that method ran without spin, and its energy includes rev-vdW-DF2's change with spin, of -0.03 eV.", "rev-vdW-DF2": 0.64, "r²SCAN+rVV10": 0.74, "optB88-vdW": 0.63, "RPBE": 0.74}], "agreement": {"margin": 0.05, "all methods but RPBE": {"on_each_member's_sign": {"agree": 7, "disagree": 0}, "on_each_pair's_order": {"agree": 18, "disagree": 0, "too_close_to_tell": 3}}, "all methods": {"on_each_member's_sign": {"agree": 7, "disagree": 0}, "on_each_pair's_order": {"agree": 15, "disagree": 3, "too_close_to_tell": 3}}, "r²SCAN+rVV10 against rev-vdW-DF2": {"on_each_member's_sign": {"agree": 7, "disagree": 0}, "on_each_pair's_order": {"agree": 18, "disagree": 0, "too_close_to_tell": 3}, "mean_difference": 0.0486, "mean_absolute_difference_as_percent_of_the_mean_size": 12.9, "mean_absolute_difference_in_changes_between_members_as_percent_of_their_mean_size": 24.3}, "optB88-vdW against rev-vdW-DF2": {"on_each_member's_sign": {"agree": 7, "disagree": 0}, "on_each_pair's_order": {"agree": 18, "disagree": 0, "too_close_to_tell": 3}, "mean_difference": -0.00143, "mean_absolute_difference_as_percent_of_the_mean_size": 2.6, "mean_absolute_difference_in_changes_between_members_as_percent_of_their_mean_size": 4.8}, "RPBE against rev-vdW-DF2": {"on_each_member's_sign": {"agree": 7, "disagree": 0}, "on_each_pair's_order": {"agree": 16, "disagree": 3, "too_close_to_tell": 2}, "mean_difference": 0.201, "mean_absolute_difference_as_percent_of_the_mean_size": 32.9, "mean_absolute_difference_in_changes_between_members_as_percent_of_their_mean_size": 41.9}}}, {"quantity": "the barrier, as the rise from the reactants to the highest of them, the top and the products, in eV", "methods_and_checks": ["Plane-wave PAW DFT. rev-vdW-DF2 made the structures and vibrations, from starts that learned potentials proposed, and r²SCAN+rVV10, optB88-vdW and RPBE are single points on those structures. optB88-vdW is close kin to rev-vdW-DF2, so their agreement shows little, and RPBE has no dispersion, so it binds large fragments too weakly. A star marks what is adsorbed. Each fragment is alone in its cell on a clean face, where a film that grows is crowded and rough. Energies are electronic, with no zero-point energy unless they say so. Against 15 barriers of small molecules on Ru, Rh, Ir and NiAl, derived from measurements (three are those of functionals that match molecular beams, one of them RPBE), the mean absolute error was 0.41 eV (46% of the mean size) in rev-vdW-DF2, 0.50 (55%) in r²SCAN+rVV10, 0.35 (39%) in optB88-vdW and 0.16 (18%) in RPBE. On average rev-vdW-DF2 put the 7 from the gas 0.56 eV (77%) too low, the 5 splittings on the surface 0.29 eV (31%) too low and the 3 recombinations 0.28 eV (22%) too high. In rev-vdW-DF2, 29 differences between them of over 0.2 eV (0.87 on average) were 58% off, and 86% had the right sign. So rev-vdW-DF2 missed our pass mark (0.2 eV and 25%, with differences under 50% off and 85% right in sign). RPBE met it. Trends between faces are barely tested. No measured case had a halogen, a precursor or a large ligand, or was on Mo or a silicide. In all 26 whole reactions that were checked against tabulated enthalpies (of metal halides, carbonyls and RuO₄), all four methods put the way from the gaseous precursor to the film too far uphill, by a mean 1.6 to 1.9 eV a molecule (47% to 57% of the mean size). Their spread doesn't show this error, and how it's shared among the steps is unknown."], "members": [{"member": "Al₃Ti(110)", "note": "The top had the program's warning on its electronic state: unconfirmed state.", "rev-vdW-DF2": 0.97, "r²SCAN+rVV10": 1.07, "optB88-vdW": 0.93, "RPBE": 1.31}, {"member": "C49-TiSi₂(021)", "note": "On a rigid slab the saddle has no imaginary mode, so its lowest one is left out of the rates.", "r²SCAN+rVV10": 1.67, "optB88-vdW": 1.6, "RPBE": 2.03}, {"member": "C54-TiSi₂(111)", "note": "In DFT a rough band between a minimum of the reactants and one of the products showed no saddle above both, so the top is the highest minimum on it.", "rev-vdW-DF2": 1.23, "r²SCAN+rVV10": 1.21, "optB88-vdW": 1.2, "RPBE": 1.27}, {"member": "C54-TiSi₂(131)", "rev-vdW-DF2": 0.69, "r²SCAN+rVV10": 0.76, "optB88-vdW": 0.67, "RPBE": 0.57}, {"member": "TiN(100)", "rev-vdW-DF2": 1.44, "optB88-vdW": 1.39, "RPBE": 1.48}, {"member": "Ti₅Si₃(0001)", "note": "Ti(CH3CH(CH3)O)* has no spin in r²SCAN+rVV10, which would make the slab a stronger magnet. Its energy includes rev-vdW-DF2's change with spin less the clean slab's, of -0.05 eV. Ti(CH3CH(CH3)O)* had the program's warning on its electronic state: unconfirmed state. Ti* has no spin in r²SCAN+rVV10, which would make the slab a stronger magnet. Its energy includes rev-vdW-DF2's change with spin less the clean slab's, of -0.09 eV. CH3CH(CH3)O* has no spin in r²SCAN+rVV10, which would make the slab a stronger magnet. Its energy includes rev-vdW-DF2's change with spin less the clean slab's, of -0.03 eV. CH3CH(CH3)O* had the program's warning on its electronic state: unconfirmed state. The top has no spin in r²SCAN+rVV10, which would make the slab a stronger magnet. Its energy includes rev-vdW-DF2's change with spin less the clean slab's, of -0.04 eV. The top had the program's warning on its electronic state: unconfirmed state.", "rev-vdW-DF2": 0.68, "r²SCAN+rVV10": 0.72, "optB88-vdW": 0.69, "RPBE": 0.81}, {"member": "γ-TiAl(110)", "note": "Ti(CH3CH(CH3)O)* has a moment, but r²SCAN+rVV10 would make the whole slab a magnet. So that method ran without spin, and its energy includes rev-vdW-DF2's change with spin, of -0.02 eV. Ti* has a moment, but r²SCAN+rVV10 would make the whole slab a magnet. So that method ran without spin, and its energy includes rev-vdW-DF2's change with spin, of -0.03 eV. The top has a moment, but r²SCAN+rVV10 would make the whole slab a magnet. So that method ran without spin, and its energy includes rev-vdW-DF2's change with spin, of -0.05 eV.", "rev-vdW-DF2": 1.06, "r²SCAN+rVV10": 1.18, "optB88-vdW": 1.05, "RPBE": 1.11}]}]}